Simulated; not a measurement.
{"formula": "Cu2MgGeSe4", "space_group": "I-42m", "property": "barrier to an ion's migration", "of": {"ion": "Cu", "charge": 1, "mechanism": "interstitial", "path": "the easiest"}, "method": {"name": "r²SCAN in a supercell, on paths from nudged elastic bands in the learned potential PET-MAD", "program": "The DFT code, with UPET 0.3.1 and ASE 3.30 for the paths", "known_error": "For insulators' own interstitials we have compared only four barriers with measurements, and plain r²SCAN was 0.2 to 0.4 eV too low for F in three fluorites, and 0.06 for Ag in AgBr."}, "notes": ["The barrier is the least energy, above the lowest form of one isolated interstitial, at which the hops that were found join into an endless path. The energy to make the interstitial, its binding to other defects, and zero-point motion are left out.", "The supercell has 64 atoms and repeats every 11.4 Å, with the crystal's lattice held. The interstitial is made by adding Cu⁺, against a uniform background charge, so no polaron goes with it.", "The potential's own figures and the hops' lengths come from structures that the learned potential PET-MAD relaxed and DFT didn't. The potential was trained on r²SCAN, and has no notion of charge.", "The limiting hop is that of DFT's path, and needn't be the one that sets the potential's own barrier.", "The search follows a limited number of forms and hops, and can miss a lower path.", "Fixed settings of the search for hops, unless a run says otherwise: BFGS relaxes the defect's forms to 0.015 eV/Å or for 150 steps, whichever comes first. Each hop is first relaxed halfway along, in up to 5 of the roomiest ways past the atoms in between. Only hops that may bear on a barrier, and a few more, get a band, by one of those ways. Another way gets one only if its middle lies below that band's top, so a lower way can be missed. A band starts with 5 to 9 images between its ends, and has springs of 1 eV/Å² and the improved tangent. FIRE moves it to 0.3 eV/Å or for 25 steps, and then, with its top image climbing and looser limits for the others, to 0.04 eV/Å or for 80 steps. A band that passes a resting place is split there. A top image that hasn't settled is then moved on its own, by BFGS. A hop is given up if its ends relax to other places, if over 0.12 eV/Å is left on its top image, or if an atom jumps over 2.2 Å between images. In a larger cell BFGS relaxes each form and saddle to 0.01 eV/Å or for 110 steps, with a saddle kept from moving along its unstable mode, or along its band if none is found. It counts as lost there if its fastest atom's distance to one of its 4 nearest neighbours changes by over 0.3 Å. Any band still running 120 minutes into the search is stopped, and so is any relaxation at 180 minutes.", "Fixed settings of the denser bands in PET-MAD: up to 12 hops that still have no saddle, and may decide the easiest path or the barrier that was asked for, get such bands from two starts, and keep the lower. Those have 7 to 35 images between their ends, whatever number the run has set, and springs of 5 eV/Å². FIRE moves them whole for up to 250 steps, and only then do their top images climb, by BFGS. They are given up 220 minutes into the search, and in this potential the search's other two limits on time are 180 minutes longer than usual.", "Fixed settings of DFT's correction of a hop: it takes up to 10 quasi-Newton steps, which start from the potential's force constants and move no atom over 0.2 Å. They end once the next is predicted to change the energy by under 0.02 eV, or 0.06 after the last that is allowed, and that change is added. A saddle whose first forces reach 0.15 eV/Å (rms) is also tested by a step off it, if any step is left.", "The remaining notes are on the crystal's structure and ground state.", "r²SCAN puts Cu's and Ag's filled d levels too high, so such a compound's gap is typically 0.6 to 1.1 eV too narrow, and can close."], "caution": "Some of these results are doubtful; see the notes after them.", "values": {"barrier_eV": 0.31, "path_crosses_the_crystal": "in the ab plane", "hops_calculated_in_DFT": [{"between": "form A and form D", "length_Å": 2.91, "direction": "along ⟨211⟩", "saddle_above_the_lowest_form_eV": 0.31}, {"between": "form D and form C", "atoms_move_by_Å": [1.03, 0.98], "saddle_above_the_lowest_form_eV": 0.32}, {"between": "form A and form C", "atoms_move_by_Å": [2.18, 0.98], "saddle_above_the_lowest_form_eV": 0.33}, {"between": "form D and form C", "atoms_move_by_Å": [1.66, 1.62], "saddle_above_the_lowest_form_eV": 0.39}, {"between": "form C and form C", "atoms_move_in_step": false, "atoms_move_by_Å": [2.15, 1.62, 0.98], "saddle_above_the_lowest_form_eV": 0.39}, {"between": "form A and form C", "atoms_move_by_Å": [2.21, 1.62], "saddle_above_the_lowest_form_eV": 0.4}], "energy_above_the_lowest_form_eV": {"form A": 0.0, "form D": 0.27, "form C": 0.31}, "neighbours_of_the_moving_ion": {"at_the_limiting_saddle": "4 Se at 2.53 to 2.93 Å, 1 Ge at 2.64 Å and 2 Cu at 2.39 to 2.47 Å", "nearest_other_atom_there": "Mg at 2.86 Å", "nearest_Se_there_had_they_not_moved": "2.47 to 2.87 Å"}, "by_the_learned_potential_alone": {"barrier_without_size_correction_eV": 0.46, "energies_along_the_limiting_hop_without_size_correction_eV": [0.0, 0.12, 0.25, 0.37, 0.45, 0.48, 0.44], "limiting_hop_bows_by_Å": 0.5}}, "structure": {"cell": {"a": 5.72, "c": 11.06}, "sites": [["Cu", "4d", 0, 0.5, 0.25], ["Mg", "2a", 0, 0, 0], ["Ge", "2b", 0, 0, 0.5], ["Se", "8i", 0.2357, 0.2357, 0.3678]], "relaxed_in": "r²SCAN", "starting_structure": "a calculated one, made by putting other elements into a structure from the Materials Project or the Crystallography Open Database and relaxing it with the learned potential PET-OMat"}, "ground_state": {"method": "r²SCAN", "program": "dft", "energy_above_hull_meV_per_atom": 18, "magnetic_order": "none"}, "notes_on_the_results": {"notes": ["As the potential relaxes it in this supercell, without DFT, the interstitial can rest in several forms. Form A is at (0.00, 0.50, 0.50), with 4 Se at 2.54 Å, 2 Mg at 2.95 Å, 2 Ge at 2.98 Å and 2 Cu at 2.63 Å. Form B, which is 0.40 eV higher, is at (0.50, 0.50, 0.25), with 4 Se at 2.44 to 2.52 Å, 1 Mg at 2.93 Å, 1 Ge at 3.02 Å and 4 Cu at 2.73 to 2.77 Å. Form C, which is 0.42 eV higher, is a pair of Cu atoms 2.38 Å apart, in place of one on a site of Cu. Form D, which is 0.43 eV higher, is at (0.33, 0.33, 0.18), with 3 Se at 2.39 to 2.43 Å, 1 Ge at 2.60 Å and 2 Cu at 2.41 Å.", "For the lowest interstitial, 1 of the other forms and 2 of the other saddles, DFT's energy is that of a structure which the potential relaxed and DFT didn't, since DFT's forces on it were already small.", "The barrier isn't corrected for the strain between the defect and its periodic copies, which is often worth 0.1 eV. The potential's correction, from a cell of 320 atoms (21.2 Å), wasn't applied, since not every form and saddle could be followed into that cell.", "On the potential's interstitial and saddle, r²SCAN found forces of 0.05 eV/Å (rms). Relaxing the saddle in r²SCAN moved atoms by up to 0.06 Å. That took 1 step for the saddle.", "Of 17 candidate hops, the potential has a finished band for 15. The search dropped 2 of the 17 beforehand, for lying over about 5 eV halfway or for sliding to another resting place. With no correction for the cell's size, it has the limiting hop's top at 0.48 eV. The lowest hops that this calculation left to the potential are one from form D to form B, of 1.56 Å, with its top at 0.50 eV; one from form C to form C, in which 2 atoms move together, by 2.06 and 2.06 Å, at 0.53 eV; one from form D to form D, in which 2 atoms move together, by 2.26 and 2.26 Å, at 0.55 eV.", "Joining hops into one network in all three directions takes 0.39 eV, by a calculation that rests partly on structures which only the potential relaxed.", "In the supercell the potential has 0.46 eV for the saddle that limits its own easiest path, and on the same structures, with no atom moved, a second potential, PET-OMat, has 0.41 eV."]}, "run_times": {"this_property": ["The learned potential PET-MAD, relaxations and nudged elastic bands for an interstitial's hops, then single points of the smaller cell in PET-OMat (65 atoms, at least 15 paths, minima and saddles relaxed again with 321 atoms): 13 min on 16 vCPUs (AMD EPYC).", "The learned potential PET-MAD, finite-difference Hessian to precondition DFT's steps, 9 runs (65 atoms): 28 to 57 s each on 4 vCPUs, summing to 5.3 min.", "r²SCAN single point, 2 runs (65 atoms, 4 k-points, charged cell): 79 to 86 s each on 4 vCPUs (Intel Xeon).", "r²SCAN single point, 12 runs (65 atoms, 4 k-points, charged cell): 14 to 32 s each on 16 vCPUs, summing to 4.5 min.", "Together these used 5.3 vCPU-hours."]}}